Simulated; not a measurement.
{"formula": "Cs2NbCl4F2", "space_group": "I4/mmm", "property": "a calculation that gave no result", "of": {"calculation": "magnetocrystalline anisotropy", "settings": {"functional": "r2SCAN", "self-consistent": false}}, "method": {"name": "magnetocrystalline anisotropy, for the crystal as relaxed in r²SCAN+rVV10", "program": "dft"}, "notes": ["The remaining notes are on the crystal's structure and ground state.", "Without a U, the gap in r²SCAN+rVV10 of a compound with moments on an open d shell can be several times too narrow.", "r²SCAN+rVV10 can choose the wrong magnetic order, or give one to a crystal that really has none."], "structure": {"cell": {"a": 7.246, "c": 9.728}, "sites": [["Cs", "4d", 0, 0.5, 0.25], ["Nb", "2a", 0, 0, 0], ["Cl", "8h", 0.2401, 0.2401, 0], ["F", "4e", 0, 0, 0.1961]], "relaxed_in": "r²SCAN+rVV10", "starting_structure": "a calculated one from the Alexandria database"}, "ground_state": {"method": "r²SCAN+rVV10", "program": "dft", "energy_above_hull_meV_per_atom": 0, "magnetic_order": "antiferromagnetic"}, "notes_on_the_results": {"notes": ["The anisotropy is not settled, since the spins' response to spin–orbit coupling could not be solved in second variation. Self-consistent runs, which don't need that response, weren't made."]}, "run_times": {"this_calculation": ["r²SCAN single point with force-theorem magnetic anisotropy, stopped by an error (18 atoms, 32 k-points, spin-polarised): 74 s on 16 vCPUs (Intel Xeon).", "r²SCAN single point (18 atoms, 32 k-points, spin-polarised): 69 s on 4 vCPUs (Intel Xeon).", "pymatgen, Ewald sums of magnetic dipoles: 1 s on 4 vCPUs (Intel Xeon).", "Together these used 24 vCPU-minutes."]}}